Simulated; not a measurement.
{"formula": "CH6O8P2Pu", "space_group": "P2_1/c", "property": "magnetic ordering temperature, exchange couplings and magnons", "method": {"name": "r²SCAN+rVV10 fit to collinear orders' energies, with a classical Monte Carlo", "program": "The DFT code and UppASD 6.0.2", "known_error": "Our tests had too few crystals with such spins to give its error."}, "notes": ["These values belong to the calculated collinear order, which may well not be the real one, and another order would have others.", "The couplings are from the energies of collinear orders, with the relaxed crystal held. 18 runs were made, in cells of up to 144 atoms. The k-meshes have 8 to 15 points.", "The Curie–Weiss temperature is much rougher than an ordering temperature, and can have the wrong sign where couplings compete.", "With the same couplings, quantum spins S would have mean-field and Curie–Weiss temperatures (S + 1)/S times as large as these classical ones.", "The remaining notes are on the crystal's structure and ground state.", "A partly filled 5f shell has several states in r²SCAN, and a calculation can end in one that is up to 0.1 eV per atom above the lowest, with another gap and another ranking of the magnetic orders.", "r²SCAN puts the filled 5f levels of plutonium too high and the empty ones too low, so the real gap may be much wider than r²SCAN's, as it was by 1.5 to 2 eV in our tests of three dioxides.", "r²SCAN+rVV10 can choose the wrong magnetic order, or give one to a crystal that really has none."], "caution": "The crystal's structure or ground state is in some doubt; see the notes after the results.", "structure": {"cell": {"a": 5.131, "b": 8.198, "c": 17.078, "beta": 104.67}, "sites": [["Pu", "4e", 0.2275, 0.169, 0.3709], ["H", "4e", 0.0775, -0.019, 0.8434], ["H", "4e", 0.2003, -0.0175, 0.9382], ["H", "4e", 0.2205, 0.7253, 0.5198], ["H", "4e", 0.3038, 0.5721, 0.5694], ["H", "4e", 0.3404, 0.1433, 0.1576], ["H", "4e", 0.396, 0.7234, 0.3817], ["C", "4e", 0.4445, 0.2543, 0.1477], ["P", "4e", 0.224, 0.1123, 0.578], ["P", "4e", 0.3924, 0.6616, 0.7551], ["O", "4e", 0.0235, 0.5718, 0.8915], ["O", "4e", 0.0777, 0.0392, 0.8929], ["O", "4e", 0.1626, 0.7202, 0.2177], ["O", "4e", 0.1441, 0.296, 0.9973], ["O", "4e", 0.2814, 0.4933, 0.7682], ["O", "4e", 0.3609, 0.6411, 0.5306], ["O", "4e", 0.3875, 0.5415, 0.0718], ["O", "4e", 0.4085, 0.1485, 0.7976]], "relaxed_in": "r²SCAN+rVV10", "starting_structure": "a measured one from the Crystallography Open Database"}, "values": {"curie_temperature_K": null}, "ground_state": {"method": "r²SCAN+rVV10", "program": "dft", "energy_above_hull_meV_per_atom": 68, "magnetic_order": "ferromagnetic", "kind_of_order_is_decided_in_this_method": false}, "notes_on_the_results": {"notes": ["Because of the f moments of Pu, none of the figures below is given as a value.", "They are fitted to E = −Σ J e·e over pairs of unit vectors, so a positive J favours parallel spins. There are 10 couplings, out to 8.9 Å, which take in those of longer bonds. Of the couplings, 2 are too small to tell from none, and taken as none. The fit has no separate term for 2 bonds within that reach, the shortest at 8.50 Å, so their couplings are either missing or taken in by others. The fit misses the energies by 0.00 meV per spin, where those energies span 1.3 meV per spin. The spins are Pu 4.0 μB, by the orders' net moments. Spin–orbit coupling is left out, and the functional describes the f moments of Pu badly, so what follows may be far from the truth.", "The chief couplings in meV, each with the first atom's number of such neighbours: Pu–Pu +0.19 (2 at 5.13 Å), +0.10 (1 at 5.36 Å), +0.13 (2 at 5.87 Å), +0.44 (1 at 6.15 Å), +0.25 (2 at 6.89 Å), +0.01 (1 at 7.11 Å), 0.00 (2 at 8.64 Å), +0.03 (2 at 8.88 Å).", "All of one atom's couplings add up to: Pu +1.76 meV.", "In the model this order is stable against every small turn, so no spiral, canting or other order lies lower.", "In a classical Monte Carlo (UppASD) it orders at 5.0 K, against 6.8 K in mean field. The Curie–Weiss temperature is +6.8 K for these classical spins.", "Magnons, by UppASD's linear spin-wave theory without anisotropy: their band is 1.4 meV wide, and the stiffness D of ħω = Dq² is 4.9 meV Å², the geometric mean of three principal values that run from 3.6 to 8.9. That is an exchange stiffness A of 0.04 pJ/m.", "The remaining notes are on the crystal's structure and ground state.", "The ground state's moments on plutonium are the spins alone, without the orbital moments that spin–orbit coupling brings. The real moments on plutonium, and their order, may be quite different, or they may vanish.", "The magnetic order is undecided, since the lowest states are too close to rank with confidence."]}, "run_times": {"this_property": ["r²SCAN+rVV10 single point, 18 runs (spin-polarised): from 1.8 min (72 atoms, 12 k-points) to 10 min (144 atoms, 15 k-points) on 16 vCPUs (AMD EPYC), summing to 79 min.", "UppASD, classical Heisenberg Monte Carlo temperature scan with the model's ground state and spin waves (4 spins and 26 couplings per cell, supercells of some thousands of spins): 22 s on 16 vCPUs (AMD EPYC).", "Together these used 21 vCPU-hours."]}}